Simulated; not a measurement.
{"formula": "URhSb", "space_group": "F-43m", "property": "Bader charges", "method": {"name": "r²SCAN, with Bader's analysis of the density", "program": "our DFT code", "known_error": "In our tests on over 100 crystals, our DFT code's and VASP's mean charges of an element differed by 0.01 e in the median, and by about 0.3 e at most, in perchlorates, where our DFT code's match a calculation with all the electrons."}, "notes": ["A Bader charge is not an oxidation state: in a salt it's usually smaller, and in an alloy it also counts how the atoms share the space.", "Our own script averages the atoms' charges, and gives any maximum of the density on a bond between two like atoms of a non-metal or metalloid to those atoms.", "Electrons between the atoms, as in an electride, count as an atom's unless the density has a maximum there.", "The values leave out spin–orbit coupling.", "The remaining notes are on the crystal's structure and ground state.", "A partly filled 5f shell has several states in r²SCAN, and a calculation can end in one that is up to 0.1 eV per atom above the lowest, with another gap and another ranking of the magnetic orders. In our tests, r²SCAN's volumes for metals with moments on uranium ran from 4% too small to 7% too large.", "DFT can miss strong correlation in the 5f bands of uranium, so the real states at the Fermi level may be quite different.", "r²SCAN can give a metal moments that are too large, or that the real one lacks, and can choose the wrong order."], "caution": "The crystal's structure or ground state is in some doubt; see the notes after the results.", "structure": {"cell": {"a": 6.568}, "sites": [["U", "4a", 0, 0, 0], ["Rh", "4c", 0.25, 0.25, 0.25], ["Sb", "4b", 0.5, 0.5, 0.5]], "relaxed_in": "r²SCAN", "starting_structure": "a calculated one from the Materials Project"}, "values": {"mean_charges_e": {"U": 1.55, "Rh": -1.05, "Sb": -0.51}, "mean_basin_volumes_Å3": {"U": 22.0, "Rh": 21.0, "Sb": 27.8}}, "ground_state": {"method": "r²SCAN", "program": "our DFT code", "energy_above_hull_meV_per_atom": 0, "magnetic_order": "antiferromagnetic"}, "notes_on_the_results": {"notes": ["The remaining notes are on the crystal's structure and ground state.", "The ground state's moments on uranium are the spins alone, without the orbital moments that spin–orbit coupling brings. The real moments on uranium, and their order, may be quite different, and in many such metals they vanish.", "In its magnetic order, a distortion strains the crystal by up to 0.6%, which is averaged out in the structure that is given.", "Spin–orbit coupling takes the ground state's density of states at the Fermi level from 0.23 to 0.00 per eV per atom."]}, "run_times": {"this_property": ["Our DFT code, r²SCAN single point with Bader charges (12 atoms, 864 k-points, spin-polarised): 1.7 min on 16 vCPUs (AMD EPYC)."]}}